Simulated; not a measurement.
{"formula": "LaCrO4F", "space_group": "C2/m", "property": "phonon spectrum", "method": {"name": "harmonic phonons by finite displacements in r²SCAN", "program": "The DFT code for the forces and phonopy 4.13 for the interpolation, with our own scripts for the force constants and sums", "known_error": "In our tests of r²SCAN on insulators without moments, the highest optical frequency at Γ, without any longitudinal shift, was typically 1.3% from the measured one (91 crystals) and the entropy at 298 K 1.2% (62), with nine in ten within about 6 and 4%, but one soft polar mode was 30% too low."}, "notes": ["The force constants are from frozen waves at 6 distinct wavevectors, on a superlattice that is at least 12 Å across. 2 further waves were calculated apart, and the interpolation doesn't use them.", "The LO–TO splitting is from Born charges and ε∞ found by perturbation theory with r²SCAN.", "The optical frequencies at Γ are without the shift of the longitudinal modes.", "The sums over the modes are given whether or not the crystal survives to each temperature, and leave out anharmonicity and thermal expansion.", "An instability between the calculated wavevectors could be missed, as could a weak one to a uniform strain.", "The Debye temperature is that of a Debye spectrum with the same mean frequency, and can lie far from the usual one, which rests on the sound waves.", "A negative frequency is an imaginary one.", "Wavevectors q are in the reciprocal axes of the conventional cell.", "The remaining notes are on the crystal's structure and ground state.", "In a chromate or an alkali metal's vanadate, the gap in r²SCAN can be too wide, as four were by 15 to 23% in our tests."], "caution": "Some of these results are doubtful; see the notes after them.", "values": {"has_imaginary_modes": false, "highest_frequency_cm-1": 1059, "optical_frequencies_at_gamma_cm-1": [45, 59, 74, 83, 106, 112, 113, 123, 131, 139, 142, 153, 174, 175, 185, 218, 226, 279, 288, 325, 329, 334, 359, 359, 362, 370, 381, 384, 391, 438, 461, 830, 866, 878, 902, 955, 963, 967, 985], "highest_longitudinal_frequency_at_gamma_cm-1": 1059, "frequencies_at_zone_boundary_cm-1": {"q = (1, 0, 0)": [23, 24, 55, 57, 68, 77, 83, 95, 101, 124, 135, 139, 140, 148, 154, 176, 178, 192, 222, 222, 281, 286, 323, 334, 347, 356, 359, 365, 371, 383, 383, 390, 432, 474, 829, 873, 906, 910, 960, 962, 978, 1017], "q = (0, 0, 1/2)": [24, 45, 51, 54, 76, 89, 103, 104, 111, 120, 126, 136, 141, 145, 154, 169, 175, 195, 222, 225, 281, 302, 322, 334, 343, 358, 359, 369, 376, 380, 387, 390, 438, 461, 831, 864, 896, 901, 954, 958, 973, 1052], "q = (1/2, 1/2, 0)": [33, 52, 57, 69, 89, 94, 96, 98, 111, 113, 126, 128, 138, 153, 173, 179, 180, 185, 219, 234, 283, 287, 327, 334, 355, 357, 361, 362, 371, 373, 382, 400, 434, 457, 865, 882, 894, 900, 956, 963, 970, 1018], "q = (1, 0, 1/2)": [39, 66, 69, 74, 82, 92, 102, 105, 119, 120, 121, 126, 142, 146, 151, 160, 180, 200, 222, 224, 283, 294, 327, 330, 331, 359, 366, 366, 371, 377, 382, 392, 436, 464, 832, 869, 876, 923, 951, 958, 999, 1018], "q = (1/2, 1/2, 1/2)": [50, 58, 78, 83, 88, 91, 102, 110, 112, 119, 122, 125, 141, 159, 167, 172, 178, 192, 220, 233, 282, 299, 324, 335, 337, 357, 363, 367, 375, 378, 385, 399, 431, 446, 854, 856, 886, 918, 949, 960, 1005, 1008]}, "dispersion_cm-1": {"(ζ, 0, 0)": {"ζ = 0": [0, 0, 0, 45, 59, 75, 83, 106, 112, 113, 123, 131, 143, 150, 173, 175, 185, 187, 218, 226, 279, 289, 329, 334, 359, 359, 361, 370, 381, 384, 384, 394, 438, 473, 830, 866, 892, 902, 955, 966, 967, 1046], "ζ = 1/2*": [-17, 35, 39, 69, 71, 84, 84, 100, 102, 112, 121, 136, 136, 148, 150, 176, 180, 195, 219, 224, 283, 287, 326, 335, 356, 357, 359, 362, 379, 384, 386, 396, 436, 470, 829, 869, 899, 907, 957, 964, 971, 1033], "ζ = 1": [23, 24, 55, 57, 68, 77, 83, 95, 101, 124, 135, 139, 140, 148, 154, 176, 178, 192, 222, 222, 281, 286, 323, 334, 347, 356, 359, 365, 371, 383, 383, 390, 432, 474, 829, 873, 906, 910, 960, 962, 978, 1017]}, "(0, ζ, 0)": {"ζ = 0": [0, 0, 0, 45, 59, 75, 83, 106, 112, 121, 123, 131, 139, 153, 168, 174, 175, 185, 218, 270, 279, 288, 325, 329, 334, 359, 360, 362, 370, 381, 384, 391, 438, 461, 866, 878, 902, 936, 955, 963, 967, 985], "ζ = 1/2*": [25, 39, 56, 66, 70, 89, 92, 109, 119, 121, 126, 133, 145, 157, 167, 175, 183, 195, 218, 237, 280, 288, 326, 335, 341, 358, 360, 363, 373, 380, 384, 392, 438, 451, 860, 887, 891, 924, 956, 963, 973, 998], "ζ = 1": [23, 24, 55, 57, 68, 77, 83, 95, 101, 124, 135, 139, 140, 148, 154, 176, 178, 192, 222, 222, 281, 286, 323, 334, 347, 356, 359, 365, 371, 383, 383, 390, 432, 474, 829, 873, 906, 910, 960, 962, 978, 1017]}, "(0, 0, ζ)": {"ζ = 0": [0, 0, 0, 45, 59, 75, 83, 106, 112, 113, 123, 131, 142, 143, 163, 175, 185, 198, 218, 226, 279, 310, 329, 334, 346, 359, 359, 365, 370, 381, 384, 391, 438, 470, 830, 866, 893, 902, 955, 967, 968, 1052], "ζ = 1/4*": [14, 30, 47, 58, 62, 75, 97, 106, 113, 117, 119, 136, 137, 144, 157, 174, 181, 199, 220, 226, 280, 306, 325, 340, 340, 359, 363, 365, 371, 382, 382, 392, 438, 466, 831, 865, 894, 902, 955, 961, 972, 1052], "ζ = 1/2": [24, 45, 51, 54, 76, 89, 103, 104, 111, 120, 126, 136, 141, 145, 154, 169, 175, 195, 222, 225, 281, 302, 322, 334, 343, 358, 359, 369, 376, 380, 387, 390, 438, 461, 831, 864, 896, 901, 954, 958, 973, 1052]}}, "density_of_states": {"bin_width_cm-1": 100, "percent_of_modes": [16, 26, 9, 24, 5, 0, 0, 0, 7, 10, 2]}, "mean_frequency_cm-1": 358, "mean_frequency_by_element_cm-1": {"La": 133, "Cr": 455, "O": 420, "F": 237}, "debye_temperature_of_the_mean_frequency_K": 687, "widest_gap_cm-1": 350, "branch_groups": [{"branches": 18, "range_cm-1": [0, 207], "kinetic_energy_percent": {"O": 44, "La": 30, "F": 13, "Cr": 13}}, {"branches": 2, "range_cm-1": [218, 270], "kinetic_energy_percent": {"O": 72, "Cr": 17}}, {"branches": 12, "range_cm-1": [279, 400], "kinetic_energy_percent": {"O": 60, "F": 29}}, {"branches": 2, "range_cm-1": [430, 479], "kinetic_energy_percent": {"O": 77, "Cr": 19}}, {"branches": 4, "range_cm-1": [829, 936], "kinetic_energy_percent": {"O": 74, "Cr": 26}}, {"branches": 4, "range_cm-1": [949, 1059], "kinetic_energy_percent": {"O": 75, "Cr": 24}}], "zero_point_energy_meV_per_atom": 66.6, "vibrational_free_energy_meV_per_atom": {"50 K": 66, "100 K": 63, "200 K": 50, "298 K": 28, "600 K": -73, "1000 K": -263}, "vibrational_entropy_J_per_K_mol_atoms": {"50 K": 3.0, "100 K": 8.3, "200 K": 17.4, "298 K": 24.5, "600 K": 39.2, "1000 K": 51.2}, "isochoric_heat_capacity_J_per_K_mol_atoms": {"50 K": 5.1, "100 K": 10.3, "200 K": 16.1, "298 K": 19.0, "600 K": 22.8, "1000 K": 24.1}, "isochoric_specific_heat_at_298_K_J_per_g_K": 0.487, "mean_on_site_force_constant_N_per_m": {"La": 193, "Cr": 1014, "O": 261, "F": 80}, "rms_displacement_along_one_axis_at_298_K_Å": null, "rms_displacement_along_one_axis_at_0_K_Å": null, "rms_displacement_by_axis_at_298_K_Å": null}, "structure": {"cell": {"a": 9.656, "b": 7.538, "c": 6.864, "beta": 105.72}, "sites": [["La", "4i", 0.2074, 0, 0.1159], ["Cr", "4i", 0.3517, 0, 0.7281], ["O", "4i", 0.2624, 0, 0.4926], ["O", "4i", 0.4778, 0, 0.2511], ["O", "8j", 0.1924, 0.3269, 0.1502], ["F", "4i", 0.0183, 0, 0.8203]], "relaxed_in": "r²SCAN", "starting_structure": "a calculated one from the Alexandria database"}, "ground_state": {"method": "r²SCAN", "program": "dft", "energy_above_hull_meV_per_atom": 11, "magnetic_order": "none"}, "notes_on_the_results": {"notes": ["No mode is imaginary at the wavevectors that were calculated. Between them the interpolation dips to 23i cm⁻¹ in a few modes, which is probably its own error. Calculated directly at q = (2/5, 0, −1/5), where it gave 22i, the lowest mode is 6 cm⁻¹. At its other dips, calculated directly, the lowest mode is 14 cm⁻¹ at q = (1/3, 0, 1/6) and 21 cm⁻¹ at q = (1/3, 0, −1/2).", "The zone's boundary is listed only where a wave doubles the cell. The softest mode there has 47% of its kinetic energy on La, 30% on O and 22% on Cr, and moves the atoms mostly along b. O moves furthest.", "The displacements are unsettled and may be far off, and the sums at 50 to 200 K are less sure than the rest, since they rest on the longest waves, which the interpolation makes too soft.", "The dispersion's lines are in the reciprocal axes of the conventional cell, and run from Γ up to the wave that doubles the primitive cell. A point with * is interpolated, which is least sure for the lowest branches, and can make a real mode imaginary. At ζ = 0 the longitudinal modes have their shift for that direction. Here the interpolation may well make the lowest modes too soft."]}, "run_times": {"this_property": ["r²SCAN single point, 30 runs (14 atoms): from 15 s (75 k-points) to 33 s (72 k-points) on 4 vCPUs (AMD EPYC), summing to 14 min.", "r²SCAN single point, 120 runs: from 10 s (28 atoms, 36 k-points) to 66 s (84 atoms, 12 k-points) on 16 vCPUs, summing to 55 min.", "r²SCAN DFPT permittivity and Born charges with their ground state (14 atoms, 60 k-points, further k-points of its own for the field's response): 14 s on 16 vCPUs (AMD EPYC).", "phonopy, phonon spectrum and thermal properties from given force constants (14 atoms): 4 s on 4 vCPUs (AMD EPYC).", "phonopy, phonon density of states from given force constants (14 atoms): 2 s on 4 vCPUs (AMD EPYC).", "phonopy, phonon dispersion from given force constants (14 atoms): 2 s on 4 vCPUs (AMD EPYC).", "Together these used 16 vCPU-hours."]}}